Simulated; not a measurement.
{"formula": "C14H32B2CoO18", "space_group": "P-1", "property": "orbital make-up of the electronic states", "method": {"name": "r²SCAN+rVV10, with Löwdin's projections of the states", "program": "our DFT code", "known_error": "In our tests on 61 crystals, our DFT code and VASP agreed within 0.05 eV on a centre and 1 point on a share nine times in ten, but another choice of orbitals often changes a share by 10 to 60% of itself, and typically moves a centre by 0.1 eV, or by 0.3 for an early metal's d and 0.7 for a metal's p."}, "notes": ["Our DFT code projects the states on free atoms' orbitals, made orthogonal by Löwdin's method, and our own script averages over energy, so counts and shares are approximate.", "A shell's centre is the mean energy of the middle 80% of its filled states, over all its element's atoms, and its marks are the means around their 10% and 90% points. Its count includes its share of the bonds, so a formally empty shell has one too.", "Energies are from the valence-band top, and states are counted down to −12 eV. A shell may have gaps between its marks, so its centre is a mean and needn't be a level. Weight in a distant band can pull a mark far out, and the centre too.", "The shares of the highest filled and the lowest empty state are means over any states that are degenerate with them. Those within 0.3 eV can differ, since a flatter band nearby can outweigh that state.", "The rest of the states lies in shells that aren't named, such as most elements' outer s, or in no orbital, as between the atoms. Most metals' empty p shells aren't projected on, so their neighbours' counts and shares take in part of that weight.", "The remaining notes are on the crystal's structure and ground state.", "Without a U, the gap in r²SCAN+rVV10 of a compound with moments on an open d shell can be several times too narrow.", "r²SCAN+rVV10 can choose the wrong magnetic order, or give one to a crystal that really has none."], "caution": "Some of these results are doubtful; see the notes after them.", "values": {"filled_shells": {"Co 3d": {"electrons_per_atom": 7.2, "centre_eV": -1.76, "lower_mark_eV": -5.4, "upper_mark_eV": 0.0}, "H 1s": {"electrons_per_atom": 0.4, "centre_eV": -8.08, "lower_mark_eV": -10.1, "upper_mark_eV": -4.4}, "B 2p": {"electrons_per_atom": 1.3, "centre_eV": -6.11, "lower_mark_eV": -9.4, "upper_mark_eV": -3.7}, "C 2p": {"electrons_per_atom": 2.6, "centre_eV": -5.52, "lower_mark_eV": -10.0, "upper_mark_eV": -2.1}, "O 2p": {"electrons_per_atom": 4.9, "centre_eV": -5.57, "lower_mark_eV": -9.5, "upper_mark_eV": -2.9}}, "shares_within_0.3_eV_of_the_valence_band_top_percent": {"Co 3d": 93, "O 2p": 5, "H 1s": 1, "the rest": 1}, "shares_within_0.3_eV_of_the_conduction_band_bottom_percent": {"C 2p": 50, "Co 3d": 28, "O 2p": 13, "B 2p": 5, "H 1s": 1, "the rest": 3}, "shares_of_the_highest_filled_state_percent": {"Co 3d": 91, "O 2p": 8}, "shares_of_the_lowest_empty_state_percent": {"Co 3d": 56, "C 2p": 30, "O 2p": 8, "B 2p": 4, "H 1s": 1, "the rest": 2}, "other_spins_edge_below_the_valence_band_top_eV": 0.93, "other_spins_edge_above_the_conduction_band_bottom_eV": 0.03, "top_and_bottom_have_opposite_spins": false}, "structure": {"cell": {"a": 6.534, "b": 9.46, "c": 9.751, "alpha": 98.16, "beta": 91.77, "gamma": 107.56}, "sites": [["Co", "1a", 0, 0, 0], ["H", "2i", 0.0055, 0.8949, 0.3692], ["H", "2i", 0.0726, 0.2827, 0.9595], ["H", "2i", 0.1767, 0.7936, 0.0546], ["H", "2i", 0.1851, 0.0583, 0.261], ["H", "2i", 0.1842, 0.2205, 0.237], ["H", "2i", 0.1888, 0.3243, 0.5176], ["H", "2i", 0.2047, 0.3285, 0.7718], ["H", "2i", 0.2101, 0.8397, 0.3581], ["H", "2i", 0.2338, 0.4389, 0.184], ["H", "2i", 0.2394, 0.0226, 0.5483], ["H", "2i", 0.2763, 0.0468, 0.8105], ["H", "2i", 0.3419, 0.6846, 0.2157], ["H", "2i", 0.3966, 0.1696, 0.6369], ["H", "2i", 0.3625, 0.8049, 0.5834], ["H", "2i", 0.372, 0.8085, 0.8357], ["H", "2i", 0.4087, 0.1349, 0.948], ["B", "2i", 0.2752, 0.5592, 0.3701], ["C", "2i", 0.2288, 0.4305, 0.5875], ["C", "2i", 0.2363, 0.4323, 0.7298], ["C", "2i", 0.2753, 0.564, 0.5312], ["C", "2i", 0.2893, 0.5686, 0.8205], ["C", "2i", 0.3016, 0.5701, 0.9733], ["C", "2i", 0.3262, 0.6993, 0.6235], ["C", "2i", 0.3326, 0.7024, 0.7663], ["O", "2i", 0.0407, 0.8153, 0.0668], ["O", "2i", 0.1674, 0.1189, 0.1909], ["O", "2i", 0.1629, 0.9279, 0.3852], ["O", "2i", 0.222, 0.4257, 0.2836], ["O", "2i", 0.2452, 0.4474, 0.0196], ["O", "2i", 0.2624, 0.0889, 0.639], ["O", "2i", 0.2939, 0.0427, 0.91], ["O", "2i", 0.3342, 0.6943, 0.3193], ["O", "2i", 0.3679, 0.6963, 0.0535]], "relaxed_in": "r²SCAN+rVV10", "starting_structure": "a measured one from the Crystallography Open Database"}, "ground_state": {"method": "r²SCAN+rVV10", "program": "our DFT code", "energy_above_hull_meV_per_atom": 101, "magnetic_order": "ferromagnetic", "kind_of_order_is_decided_in_this_method": false}, "notes_on_the_results": {"notes": ["What a shell has below the lowest energy that is counted, as in the 2s bands of N, O and F, is left out, so its count can be short. That limit may run through a band here, so the marks and centres of H 1s and C 2p may depend on it.", "The remaining notes are on the crystal's structure and ground state.", "The magnetic order is undecided, since the lowest states are too close to rank with confidence."]}, "run_times": {"this_property": ["Our DFT code, r²SCAN+rVV10 single point with density of states (67 atoms, 36 k-points, 378-point k-mesh for the density of states, spin-polarised): 21 min on 16 vCPUs (Intel Xeon)."]}}